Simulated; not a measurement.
{"formula": "C16H23N3O6", "space_group": "P1", "property": "relaxed structure and formation energy", "method": {"name": "r²SCAN+rVV10", "program": "dft", "known_error": "On molecular and organic crystals with hydrogen in our tests, none with a Hubbard U, it put 14 formation energies 0.1 eV per atom below their measured enthalpies, and made volumes 5% too small, on average. Its competing phases and elements may have used any of our builds. Put on one zero, their energies agreed within 0.13 meV per atom in nine of ten, but about one magnetic run in fifty ended in another state."}, "notes": ["The hull is built from a list of measured and predicted phases of these elements, in the same method. Most of those were relaxed by a learned potential and then loosely by DFT, which in a few left the potential's cell as it was.", "The formation energy leaves out zero-point energy, which matters with so much hydrogen, and in our tests those of compounds rich in N–H bonds lay 0.06 to 0.19 eV per atom below their measured enthalpies.", "The cohesive energy is relative to free atoms, and not to free molecules.", "An organic compound can lie far above the hull and still keep, since its bonds change only over high barriers.", "The groups are judged by their atoms' distances, and leave out bonds to metals.", "A label such as C1 counts that element's sites, in the structure's order.", "The formation energy is relative to graphite, H₂ molecules, O₂ molecules and N₂ molecules.", "Our list of phases has no other structure of this formula, so none was compared.", "In a crystal of molecules, the gap in r²SCAN+rVV10 was typically 35 to 45% narrower than by G₀W₀ in our tests."], "structure": {"cell": {"a": 5.256, "b": 5.589, "c": 14.415, "alpha": 80.32, "beta": 84.22, "gamma": 74.77}, "sites": [["C", "1a", 0, 0, 0], ["C", "1a", 0.0133, 0.089, 0.3226], ["C", "1a", 0.1217, 0.5935, 0.8989], ["C", "1a", 0.1331, 0.7799, 0.4635], ["C", "1a", 0.1833, 0.2249, 0.2527], ["C", "1a", 0.2211, 0.7993, 0.0199], ["C", "1a", 0.281, 0.5962, 0.9704], ["C", "1a", 0.2773, 0.2352, 0.5849], ["C", "1a", 0.3116, 0.4884, 0.6002], ["C", "1a", 0.5497, 0.4418, 0.6595], ["C", "1a", 0.5909, 0.6177, 0.1133], ["C", "1a", 0.7148, 0.7933, 0.8105], ["C", "1a", 0.8013, 0.2738, 0.3724], ["C", "1a", 0.8419, 0.994, 0.9304], ["C", "1a", 0.8955, 0.7925, 0.8789], ["C", "1a", 0.899, 0.9229, 0.2739], ["H", "1a", 0.0578, 0.7781, 0.2468], ["H", "1a", 0.0214, 0.1464, 0.6832], ["H", "1a", 0.0618, 0.3538, 0.1992], ["H", "1a", 0.051, 0.4171, 0.8068], ["H", "1a", 0.1197, 0.2661, 0.537], ["H", "1a", 0.1339, 0.5829, 0.6392], ["H", "1a", 0.2774, 0.3317, 0.2892], ["H", "1a", 0.3346, 0.0914, 0.2171], ["H", "1a", 0.4506, 0.4399, 0.9848], ["H", "1a", 0.4134, 0.8024, 0.6925], ["H", "1a", 0.4613, 0.1266, 0.5545], ["H", "1a", 0.5235, 0.6894, 0.4928], ["H", "1a", 0.532, 0.4425, 0.1373], ["H", "1a", 0.542, 0.9522, 0.8019], ["H", "1a", 0.6749, 0.6699, 0.1706], ["H", "1a", 0.6758, 0.1785, 0.4214], ["H", "1a", 0.6704, 0.1469, 0.9129], ["H", "1a", 0.6779, 0.4051, 0.32], ["H", "1a", 0.7374, 0.595, 0.0539], ["H", "1a", 0.7621, 0.8373, 0.3213], ["H", "1a", 0.7933, 0.0372, 0.2137], ["H", "1a", 0.8895, 0.3827, 0.4101], ["H", "1a", 0.9631, 0.1577, 0.0384], ["O", "1a", 0.1899, 0.3978, 0.8511], ["O", "1a", 0.2072, 0.9335, 0.3893], ["O", "1a", 0.2161, 0.0986, 0.6729], ["O", "1a", 0.3677, 0.8188, 0.089], ["O", "1a", 0.7124, 0.2365, 0.6675], ["O", "1a", 0.9084, 0.7567, 0.4845], ["N", "1a", 0.3461, 0.6506, 0.5125], ["N", "1a", 0.5589, 0.6349, 0.7017], ["N", "1a", 0.7521, 0.6111, 0.7619]], "relaxed_in": "r²SCAN+rVV10", "before_relaxation": {"source": "a measured one from the Crystallography Open Database", "space_group": "P1", "cell": {"a": 5.31, "b": 5.73, "c": 14.651, "alpha": 80.36, "beta": 84.79, "gamma": 74.84}, "sites": [["C", "1a", 0, 0, 0], ["C", "1a", 0.0084, 0.0847, 0.3278], ["C", "1a", 0.1091, 0.6092, 0.9008], ["C", "1a", 0.1303, 0.7861, 0.468], ["C", "1a", 0.1728, 0.2188, 0.2591], ["C", "1a", 0.214, 0.8023, 0.0205], ["C", "1a", 0.269, 0.6087, 0.9708], ["C", "1a", 0.2777, 0.2582, 0.587], ["C", "1a", 0.3059, 0.5053, 0.6037], ["C", "1a", 0.5401, 0.4655, 0.6632], ["C", "1a", 0.5812, 0.6202, 0.1139], ["C", "1a", 0.7051, 0.8091, 0.8117], ["C", "1a", 0.7955, 0.2611, 0.3761], ["C", "1a", 0.8383, 0.9988, 0.9316], ["C", "1a", 0.8894, 0.804, 0.8796], ["C", "1a", 0.8973, 0.9176, 0.2804], ["H", "1a", 0.0411, 0.7935, 0.2567], ["H", "1a", 0.0525, 0.1582, 0.6883], ["H", "1a", 0.0621, 0.3268, 0.2112], ["H", "1a", 0.0845, 0.4312, 0.8083], ["H", "1a", 0.1395, 0.2834, 0.5427], ["H", "1a", 0.1446, 0.587, 0.6382], ["H", "1a", 0.2516, 0.3164, 0.2915], ["H", "1a", 0.311, 0.1, 0.2301], ["H", "1a", 0.4163, 0.4751, 0.9845], ["H", "1a", 0.4155, 0.7862, 0.6943], ["H", "1a", 0.4438, 0.1671, 0.5593], ["H", "1a", 0.4815, 0.7162, 0.4993], ["H", "1a", 0.5244, 0.4689, 0.1327], ["H", "1a", 0.5574, 0.9445, 0.8019], ["H", "1a", 0.6662, 0.6532, 0.1652], ["H", "1a", 0.6821, 0.1708, 0.4153], ["H", "1a", 0.6896, 0.1318, 0.9193], ["H", "1a", 0.6919, 0.3828, 0.3297], ["H", "1a", 0.7049, 0.6025, 0.0601], ["H", "1a", 0.7864, 0.8374, 0.3253], ["H", "1a", 0.7932, 0.015, 0.2289], ["H", "1a", 0.8751, 0.3439, 0.4147], ["H", "1a", 0.9656, 0.1353, 0.0329], ["O", "1a", 0.175, 0.416, 0.8543], ["O", "1a", 0.2012, 0.9352, 0.3939], ["O", "1a", 0.212, 0.1185, 0.672], ["O", "1a", 0.3595, 0.8186, 0.0899], ["O", "1a", 0.704, 0.2665, 0.6733], ["O", "1a", 0.9085, 0.7605, 0.4879], ["N", "1a", 0.3401, 0.6639, 0.5177], ["N", "1a", 0.5461, 0.6559, 0.7035], ["N", "1a", 0.7399, 0.6311, 0.7646]]}}, "values": {"formation_energy_eV_per_atom": -0.32, "energy_above_hull_meV_per_atom": 189, "cohesive_energy_eV_per_atom": 4.66, "band_gap_eV": 2.85, "gap_is_direct": true, "least_direct_gap_eV": 2.85, "density_g_per_cm3": 1.46, "volume_Å3_per_atom": 8.38, "magnetic_order": "none", "covalent_groups_of_non_metals_per_formula_unit": {"C16H23N3O6": 1}, "dimensions_of_bonding": 0, "is_polar": true, "nearest_neighbours_Å": {"H–O": 0.99, "H–N": 1.01, "C–H": 1.08, "C–O": 1.22, "C–N": 1.29, "C–C": 1.38}, "neighbours": {"C1, C7 and C14": "1 H at 1.08 Å and 2 C at 1.38 to 1.40 Å (C–C–C 119 to 122°)", "C2": "1 O at 1.47 Å and 3 C at 1.52 Å", "C3 and C6": "1 O at 1.34 to 1.35 Å and 2 C at 1.39 to 1.41 Å", "C4": "2 O at 1.22 and 1.35 Å and 1 N at 1.36 Å", "C5, C13 and C16": "3 H at 1.09 Å and 1 C at 1.52 Å", "C8": "2 H at 1.09 Å (110° apart), 1 O at 1.42 Å and 1 C at 1.53 Å (O–C–C 110°)", "C9": "1 H at 1.10 Å, 1 N at 1.45 Å and 2 C at 1.53 Å", "C10": "1 O at 1.23 Å, 1 N at 1.34 Å (O–C–N 125°) and 1 C at 1.53 Å", "C11": "3 H at 1.09 Å and 1 O at 1.42 Å", "C12": "1 H at 1.09 Å, 1 N at 1.29 Å and 1 C at 1.43 Å (N–C–C 121°)", "C15": "3 C (1 at 1.40, 1 at 1.41 and 1 at 1.43 Å)", "H1, H3, H5, H6, H7, H8, H9, H11, H13, H14, H15, H16, H17, H18, H19, H20, H21, H22 and H23": "1 C at 1.08 to 1.10 Å", "H2": "1 O at 0.99 Å, facing 1 O at 1.60 Å (O–H···O 164°)", "H4": "1 O at 0.99 Å, facing 1 N at 1.77 Å (O–H···N 145°)", "H10": "1 N at 1.04 Å, facing 1 O at 1.70 Å (N–H···O 171°)", "H12": "1 N at 1.01 Å, facing 1 O at 2.14 Å (N–H···O 167°)", "O1 and O3": "1 H at 0.99 Å and 1 C at 1.34 to 1.42 Å", "O2 and O4": "2 C at 1.35 to 1.47 Å (118 to 121° apart)", "O5 and O6": "1 C at 1.22 to 1.23 Å", "N1": "1 H at 1.01 Å and 2 C at 1.36 and 1.45 Å (C–N–C 120°)", "N2": "1 H at 1.04 Å, 1 C at 1.34 Å and 1 N at 1.37 Å (C–N–N 121°)", "N3": "1 C at 1.29 Å and 1 N at 1.37 Å (C–N–N 115°)"}, "lowest_mixture_of_other_formulas": [{"formula": "NH3·H2O", "space_group": "Pbca", "share_of_atoms": 0.438, "formation_energy_eV_per_atom": -0.675}, {"formula": "C", "share_of_atoms": 0.323}, {"formula": "H2O", "space_group": "R-3", "share_of_atoms": 0.188, "formation_energy_eV_per_atom": -1.067, "structure_is_from": "the Materials Project"}, {"formula": "CH4", "space_group": "I-43m", "share_of_atoms": 0.052, "formation_energy_eV_per_atom": -0.258, "structure_is_from": "the Materials Project"}], "energy_above_that_mixture_meV_per_atom": 189}, "measured": ["Measured at 120 K: a = 5.310 Å, b = 5.730 Å, c = 14.651 Å, α = 80.36°, β = 84.79° and γ = 74.84° (Wardell et al., Acta Crystallographica E, 2011; COD 2231121). The relaxed volume is 5.1% smaller. In the measured cell, the relaxed fractional coordinates put every atom but H within 0.14 Å of its measured place, and every H within 0.29 Å. A measured place of H is often rough, above all where it was found with X-rays, which hardly see H and put it too near the atom that it is bonded to.", "Measured: volume 8.83 Å³/atom (120 K, diffraction)."], "notes_on_the_results": {"notes": ["DFT reaches this structure both by itself and after a learned potential has taken the relaxation's first steps. No distortion of lower symmetry was looked for, except any that an order of spins or orbitals brings, so the crystal may be unstable against one.", "Its volume ends 5% smaller than in the measured structure from which it began. The calculation leaves out thermal and zero-point expansion.", "The strongest bonds, judged by their lengths, form separate C₁₆H₂₃O₆N₃ groups, and the shortest contact between those is H–O at 1.60 Å. Between atoms other than H it is O–O at 2.56 Å.", "No moments survive from a start with parallel spins.", "The band gap is direct, at the zone-boundary point k = (0.5, 0, 0). The valence bands are as high at the zone-boundary point k = (0.5, 0, 0.5), to within 0.01 eV. Here k is in the reciprocal axes of the conventional cell."]}, "run_times": {"relaxation_and_ground_state": ["The learned potential PET-MAD, first guess at the structure, which DFT may not use (48 atoms): 62 s on 4 vCPUs (AMD EPYC).", "r²SCAN+rVV10 single point, 2 runs (48 atoms, 24 k-points, spin-polarised): 15 to 18 s each on 16 vCPUs (AMD EPYC).", "r²SCAN+rVV10 relaxation, 4 runs (48 atoms): from 17 s (32 k-points, 2 steps) to 41 s (24 k-points, 14 steps) on 16 vCPUs (AMD EPYC), summing to 1.9 min.", "r²SCAN+rVV10 single point with band energies, 2 runs (48 atoms, 32 k-points): 15 s (bands at 31 k-points) and 25 s (bands at 104 k-points) on 16 vCPUs (AMD EPYC).", "Together these used 55 vCPU-minutes."]}}